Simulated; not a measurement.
{"formula": "CsGaBr4", "space_group": "Pnma", "property": "effective masses", "method": {"name": "r²SCAN+rVV10 without spin–orbit coupling or phonons, as the bare bands' conductivity masses, averaged over each edge's carriers at 300 K", "program": "The DFT code and BoltzTraP2 26.3.1", "known_error": "We have no test on bands as narrow as its holes', whose masses depend strongly on the functional, and whose real carriers often hop as small polarons, while in our tests the electrons' masses of 12 semiconductors were 8% off HSE06's."}, "notes": ["A carrier's mass is the harmonic mean over directions.", "The distance to the next band is the least at one k-point, among the states within 0.1 eV of the edge.", "The remaining notes are on the crystal's structure and ground state.", "The gap of a halide in r²SCAN+rVV10 is typically 25 to 35% too narrow, by our tests."], "values": {"electron_mass_mₑ": 0.61, "electron_masses_by_direction_mₑ": {"along b": 0.37, "along c": 0.62, "along a": 1.5}, "electron_density_of_states_mass_mₑ": 0.65, "effective_density_of_conduction_states_at_300_K_per_cm3": 1.3e+19, "conduction_bottom_at": "Γ", "distance_to_the_next_conduction_band_eV": 0.01, "hole_mass_mₑ": 3.9, "hole_masses_by_direction_mₑ": {"along b": 1.4, "along c": 26, "along a": 43}, "hole_density_of_states_mass_mₑ": 7.8, "effective_density_of_valence_states_at_300_K_per_cm3": 5.5e+20, "valence_top_at": "Γ", "distance_to_the_next_valence_band_eV": 0.0}, "structure": {"cell": {"a": 12.1, "b": 7.414, "c": 9.825}, "sites": [["Cs", "4c", 0.1807, 0.25, 0.1742], ["Ga", "4c", 0.0731, 0.25, 0.6922], ["Br", "4c", 0.2302, 0.25, 0.5551], ["Br", "4c", 0.4088, 0.25, 0.9302], ["Br", "8d", 0.0824, -0.0018, 0.8352]], "relaxed_in": "r²SCAN+rVV10", "starting_structure": "a calculated one from the Materials Project"}, "ground_state": {"method": "r²SCAN+rVV10", "program": "dft", "energy_above_hull_meV_per_atom": 10, "magnetic_order": "none"}, "notes_on_the_results": {"notes": ["The remaining notes are on the crystal's structure and ground state.", "The crystal lies 10 meV per atom above another structure of this formula, one built by analogy with a form of CsFeI₄, in space group P2_1/c."]}, "run_times": {"this_property": ["r²SCAN+rVV10 single point with band energies, 6 runs (24 atoms, 12 k-points): from 20 s (bands at 20 k-points) to 2.1 min (bands at 320 k-points) on 16 vCPUs (AMD EPYC), summing to 5.3 min.", "BoltzTraP2, band interpolation and Boltzmann transport (24 atoms, 18 bands, 334 irreducible k-points): 11 s on 4 vCPUs (AMD EPYC).", "Together these used 85 vCPU-minutes."]}}